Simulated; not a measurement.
{"formula": "Cu2P", "space_group": "Fm-3m", "property": "orbital make-up of the electronic states", "method": {"name": "r²SCAN, with Löwdin's projections of the states", "program": "our DFT code", "known_error": "In our tests on 61 crystals, our DFT code and VASP agreed within 0.05 eV on a centre and 1 point on a share nine times in ten, but another choice of orbitals often changes a share by 10 to 60% of itself, and typically moves a centre by 0.1 eV, or by 0.3 for an early metal's d and 0.7 for a metal's p."}, "notes": ["Our DFT code projects the states on free atoms' orbitals, made orthogonal by Löwdin's method, and our own script averages over energy, so counts and shares are approximate.", "A shell's centre is the mean energy of the middle 80% of its filled states, over all its element's atoms, and its marks are the means around their 10% and 90% points. Its count includes its share of the bonds, so a formally empty shell has one too.", "Energies are from the Fermi level, and states are counted down to −12 eV, or −17 for P 3p. A shell may have gaps between its marks, so its centre is a mean and needn't be a level. Weight in a distant band can pull a mark far out, and the centre too.", "Densities of states are of both spins, and are converged to about 5%, except beside narrow peaks and in dips. Those at the Fermi level are averaged over about 0.1 eV, so beside a steep edge they take in its tail.", "The rest of the states lies in shells that aren't named, such as most elements' outer s, or in no orbital, as between the atoms. Most metals' empty p shells aren't projected on, so their neighbours' counts and shares take in part of that weight."], "values": {"filled_shells": {"Cu 3d": {"electrons_per_atom": 9.7, "centre_eV": -3.37, "lower_mark_eV": -5.0, "upper_mark_eV": -2.0}, "P 3p": {"electrons_per_atom": 4.3, "centre_eV": -4.5, "lower_mark_eV": -6.9, "upper_mark_eV": -0.7}}, "states_at_the_fermi_level_per_eV_per_atom": 0.38, "mean_states_per_eV_per_atom_in_ranges_from_the_fermi_level": {"−1.5 to 0 eV": 0.52, "−0.3 to 0 eV": 0.41, "0 to 0.3 eV": 0.37, "0 to 1.5 eV": 0.22}, "shares_at_the_fermi_level_percent": {"P 3p": 51, "Cu 3d": 37, "the rest": 12}, "states_at_the_fermi_level_per_eV_per_atom_of_its_element": {"Cu 3d": 0.21, "P 3p": 0.58}}, "structure": {"cell": {"a": 5.446}, "sites": [["Cu", "8c", 0.25, 0.25, 0.25], ["P", "4a", 0, 0, 0]], "relaxed_in": "r²SCAN", "starting_structure": "a calculated one from the Alexandria database"}, "ground_state": {"method": "r²SCAN", "program": "our DFT code", "energy_above_hull_meV_per_atom": 0, "magnetic_order": "none"}, "notes_on_the_results": {"notes": ["Within 1.5 eV of the Fermi level the density of states, per eV and atom and averaged over about 0.1 eV, is highest (0.78) at the lower end of that range. Within 1.5 eV of the Fermi level it is lowest (0.048) at the upper end of that range."]}, "run_times": {"this_property": ["Our DFT code, r²SCAN single point with density of states (3 atoms, 11×11×11 k-mesh, 21×21×21 k-mesh for the density of states): 7 s on 4 vCPUs (AMD EPYC)."]}}